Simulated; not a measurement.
{"formula": "Mg2Si", "space_group": "Pnma", "property": "barrier to an atom's migration", "of": {"atom": "Mg", "mechanism": "interstitial", "path": "the easiest"}, "method": {"name": "r²SCAN in a supercell, on paths from nudged elastic bands in the learned potential PET-MAD", "program": "The DFT code, with UPET 0.3.1 and ASE 3.30 for the paths", "known_error": "For self-interstitials in our tests, plain r²SCAN was within 0.06 eV of the measured barrier in four pure metals, and 0.8 eV above it in platinum."}, "notes": ["The barrier is the least energy, above the lowest form of one isolated interstitial, at which the hops that were found join into an endless path. The energy to make the interstitial, its binding to other defects, and zero-point motion are left out.", "The supercell has 48 atoms and repeats every 10.6 Å, with the crystal's lattice held. The interstitial is neutral, since the crystal is a metal.", "The potential's own figures, the hops' lengths, the neighbours at the saddle and the size corrections come from structures that the learned potential PET-MAD relaxed and DFT didn't. The potential was trained on r²SCAN.", "Each energy has its own size correction, for the strain between the defect and its periodic copies, which the potential finds in a cell of 288 atoms.", "An element's sites are numbered in the order in which the structure lists them.", "The search follows a limited number of forms and hops, and can miss a lower path.", "Fixed settings of the search for hops, unless a run says otherwise: BFGS relaxes the defect's forms to 0.015 eV/Å or for 150 steps, whichever comes first. Each hop is first relaxed halfway along, in up to 5 of the roomiest ways past the atoms in between. Only hops that may bear on a barrier, and a few more, get a band, by one of those ways. Another way gets one only if its middle lies below that band's top, so a lower way can be missed. A band starts with 5 to 9 images between its ends, and has springs of 1 eV/Å² and the improved tangent. FIRE moves it to 0.3 eV/Å or for 25 steps, and then, with its top image climbing and looser limits for the others, to 0.04 eV/Å or for 80 steps. A band that passes a resting place is split there. A top image that hasn't settled is then moved on its own, by BFGS. A hop is given up if its ends relax to other places, if over 0.12 eV/Å is left on its top image, or if an atom jumps over 2.2 Å between images. In a larger cell BFGS relaxes each form and saddle to 0.01 eV/Å or for 110 steps, with a saddle kept from moving along its unstable mode, or along its band if none is found. It counts as lost there if its fastest atom's distance to one of its 4 nearest neighbours changes by over 0.3 Å. Any band still running 120 minutes into the search is stopped, and so is any relaxation at 180 minutes.", "Fixed settings of the denser bands in PET-MAD: up to 12 hops that still have no saddle, and may decide the easiest path or the barrier that was asked for, get such bands from two starts, and keep the lower. Those have 7 to 35 images between their ends, whatever number the run has set, and springs of 5 eV/Å². FIRE moves them whole for up to 250 steps, and only then do their top images climb, by BFGS. They are given up 220 minutes into the search, and in this potential the search's other two limits on time are 180 minutes longer than usual.", "Fixed settings of DFT's correction of a hop: it takes up to 10 quasi-Newton steps, which start from the potential's force constants and move no atom over 0.2 Å. They end once the next is predicted to change the energy by under 0.02 eV, or 0.06 after the last that is allowed, and that change is added. A saddle whose first forces reach 0.15 eV/Å (rms) is also tested by a step off it, if any step is left."], "caution": "Some of these results are doubtful; see the notes after them.", "structure": {"cell": {"a": 6.993, "b": 4.197, "c": 7.99}, "sites": [["Mg", "4c", 0.0318, 0.25, 0.166], ["Mg", "4c", 0.1402, 0.25, 0.5613], ["Si", "4c", 0.253, 0.25, 0.876]], "relaxed_in": "r²SCAN", "starting_structure": "a calculated one from the Open Quantum Materials Database"}, "values": {"barrier_eV": 0.11, "path_crosses_the_crystal": "along b", "hops_calculated_in_DFT": [{"between": "form A and form A", "atoms_move_by_Å": [2.19, 2.19], "saddle_above_the_lowest_form_eV": 0.11}], "neighbours_of_the_atom_that_moves_farthest": {"at_the_limiting_saddle": "3 Si at 2.47 to 2.73 Å and 5 Mg at 2.63 to 3.06 Å", "nearest_other_atom_there": "Mg at 3.46 Å", "nearest_Si_there_had_they_not_moved": "2.26 to 2.89 Å", "nearest_Si_when_it_is_on_its_lattice_site": "5 at 2.79 to 3.08 Å"}, "size_correction_in_the_barrier_eV": -0.06, "by_the_learned_potential_alone": {"barrier_eV": 0.06, "energies_along_the_limiting_hop_without_size_correction_eV": [0.0, 0.04, 0.1, 0.12, 0.11, 0.05, 0.0], "limiting_hop_bows_by_Å": 0.0}}, "ground_state": {"method": "r²SCAN", "program": "dft", "energy_above_hull_meV_per_atom": 89, "magnetic_order": "none"}, "notes_on_the_results": {"notes": ["As the potential relaxes it, without DFT, the interstitial can rest in several forms. Form A is at (0.07, 0.75, 0.09), with 4 Si at 2.50 to 2.81 Å and 4 Mg at 2.56 to 2.78 Å. Form B, which is 0.35 eV higher, is a pair of Mg atoms 2.56 Å apart, in place of one on a site of Mg1.", "For the interstitial and the saddle, DFT's energy is that of a structure which the potential relaxed and DFT didn't, since DFT's forces on it were already small.", "On the potential's interstitial and saddle, r²SCAN found forces of 0.06 eV/Å (rms), for which the change from relaxing, under 0.02 eV, was only estimated.", "Of 13 candidate hops, the potential has a finished band for 12. With no correction for the cell's size, it has the limiting hop's top at 0.12 eV. The lowest hops that this calculation left to the potential are one from form A to form B, in which 2 atoms move together, by 1.58 and 1.43 Å, with its top at 0.34 eV; one from form A to form B, in which 2 atoms move together, by 3.14 and 1.01 Å, at 0.56 eV; one from form B to form B, in which 3 atoms move together, by 1.89, 1.58 and 1.01 Å, at 0.56 eV. Those with no finished band include one from form B to form B, in which 3 atoms move, by 2.75, 1.58 and 1.58 Å, whose roughly relaxed middle lies at 0.13 eV (though its saddle is probably over 0.34).", "By the potential alone, on structures that it relaxed and with its size corrections, joining hops into one network in the ab plane takes 0.50 eV more than its own easiest path.", "Joining hops into one network in all three directions takes 0.78 eV without a size correction, by a calculation that rests partly on structures which only the potential PET-OMat relaxed.", "In the supercell the potential has 0.12 eV for the saddle that limits its own easiest path, and on the same structures, with no atom moved, a second potential, PET-OMat, has 0.14 eV.", "The remaining notes are on the crystal's structure and ground state.", "The crystal lies 89 meV per atom above another structure of this formula, a measured one (COD 1537740) in space group Fm-3m."]}, "run_times": {"this_property": ["The learned potential PET-MAD, relaxations and nudged elastic bands for an interstitial's hops, then single points of the smaller cell in PET-OMat (49 atoms, at least 12 paths, minima and saddles relaxed again with 289 atoms): 9.8 min on 16 vCPUs (AMD EPYC).", "The learned potential PET-MAD, finite-difference Hessian to precondition DFT's steps, 2 runs (49 atoms): 39 s each on 4 vCPUs (AMD EPYC).", "r²SCAN single point, 2 runs (49 atoms, 4×4×4 k-mesh): 41 to 63 s each on 16 vCPUs (AMD EPYC).", "Together these used 3.2 vCPU-hours."]}}